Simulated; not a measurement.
{"formula": "Ba2CuIrO6", "space_group": "I4/mmm", "property": "Mössbauer parameters", "of": {"nucleus": "193Ir"}, "method": {"name": "r²SCAN", "program": "dft", "known_error": "These runs use the DFT code's usual PAW data, as the ground state did."}, "notes": ["The hyperfine field rests on the calculated magnetic order, leaves out its orbital and dipolar parts, which can be as large, and isn't given as a value. It has hardly been tested at this nucleus, and may be several times off.", "Spin–orbit coupling is left out, which can move the gradients at and beside Ir. In our tests it moved some heavy elements' by next to nothing, and Bi's in Bi₂Se₃ by over half.", "The gradients are those of the magnetic state, whose order, uneven filling of the orbitals or slight distortion can give a site a gradient or an asymmetry that the structure's symmetry forbids.", "The gradient at Ir depends on how its open d shell is filled, which spin–orbit coupling, left out here, can change. In our tests on four salts of Fe with nearly degenerate d orbitals, the splittings were mostly 1.6 to 3 times too large.", "The remaining notes are on the crystal's structure and ground state.", "The magnetic orders were compared without spin–orbit coupling, which is strong on Ir, and can change which is lowest.", "r²SCAN+U can choose the wrong magnetic order, or give one to a crystal that really has none.", "Where Cu is beyond divalent, the gap and the moments can be false: r²SCAN with a U gave both to LaCuO₃, whose films are paramagnetic metals (Wang et al., arXiv:2504.07369, 2025)."], "caution": "The crystal's structure or ground state is in some doubt; see the notes after the results.", "values": {"sites": {"Ir": {"isomer_shift_mm_per_s": 0.6, "quadrupole_splitting_mm_per_s": -2.66, "Vzz_1e21_V_per_m2": -17.2, "asymmetry": 0.0, "Vzz_axis": "along c (towards a neighbouring O)", "contact_hyperfine_field_T": null}}}, "structure": {"cell": {"a": 5.565, "c": 8.586}, "sites": [["Ba", "4d", 0, 0.5, 0.25], ["Cu", "2a", 0, 0, 0], ["Ir", "2b", 0, 0, 0.5], ["O", "4e", 0, 0, 0.2759], ["O", "8h", 0.2528, 0.2528, 0]], "relaxed_in": "r²SCAN+U (U = 3 eV on Cu)", "starting_structure": "a calculated one from the Alexandria database"}, "ground_state": {"method": "r²SCAN+U", "program": "dft", "energy_above_hull_meV_per_atom": 10, "magnetic_order": "antiferromagnetic"}, "notes_on_the_results": {"notes": ["The parameters are for atoms at rest. Velocities are for the γ ray of 73 keV. They are calculated without the U, on the structure and in the magnetic order that r²SCAN+U gave. The splitting has the sign of eQVzz, for the ground level's tabulated quadrupole moment Q of +751 mb (Stone, IAEA, INDC(NDS)-0833, 2021).", "At Ir the calculation gives a contact hyperfine field of size 88.3 T.", "By Löwdin's projections in the DFT code, Ir's d orbitals hold 6.59 electrons, and dxy + dx²−y² − (dxz + dyz)/2 − dz² is −0.02, with z along the axis of Vzz. These counts move charge from anions to cations, so they compare only between sites with like neighbours, and to about 0.03 electron. A positive imbalance makes Vzz more positive, but uneven p orbitals, which aren't counted, often outweigh it.", "The isomer shift is against Ir metal, from the density at the nucleus by a straight line that is fitted to the measured shifts of 7 sites. So few sites make the known error itself unsure, and five of them are complex ions, which we calculated in salts of our own choice.", "The remaining notes are on the crystal's structure and ground state.", "The electrons with a U may settle in several states, and this is the lowest that a search found in this cell.", "The crystal has moments on Ir, which has no U, and in our tests on such compounds the gap in r²SCAN+U was typically a third of HSE06's."]}, "run_times": {"this_property": ["r²SCAN single point with electric field gradients (20 atoms, 192 k-points, spin-polarised): 82 s on 16 vCPUs (Intel Xeon).", "r²SCAN single point (20 atoms, 32 k-points, spin-polarised): 87 s on 4 vCPUs (Intel Xeon).", "r²SCAN single point, 2 runs (20 atoms, 192 k-points, spin-polarised): 39 to 85 s each on 16 vCPUs.", "Together these used 61 vCPU-minutes."]}}